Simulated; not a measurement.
{"formula": "Ba2Fe2As4O11", "space_group": "I4/mcm", "property": "effective masses", "method": {"name": "r²SCAN+U without spin–orbit coupling or phonons, as the bare bands' conductivity masses, averaged over each edge's carriers at 300 K", "program": "The DFT code and BoltzTraP2 26.3.1"}, "notes": ["A carrier's mass is the harmonic mean over directions.", "The distance to the next band is the least at one k-point, among the states within 0.1 eV of the edge.", "The moments are held in their order, which a real crystal may have lost at 300 K. Another order, even of nearly the same energy, can halve or double a heavy mass.", "Values are capped at 50 mₑ. A heavier mass is only rough, and the interpolation's noise can make it far too light.", "These masses can depend strongly on the U, and with the same U two codes differed by a quarter in one of our tests. Real carriers in such a crystal may hop as small polarons, which are left out.", "The remaining notes are on the crystal's structure and ground state.", "In our tests on oxides, the gap in r²SCAN with a U missed measured ones by 0.5 eV on average, and was about as often too wide as too narrow.", "r²SCAN+U can choose the wrong magnetic order, or give one to a crystal that really has none."], "caution": "Some of these results are doubtful; see the notes after them.", "values": {"electron_mass_mₑ": 29, "electron_masses_by_direction_mₑ": {"in the ab plane": 19, "along c": "over 50"}, "electron_density_of_states_mass_mₑ": 15, "effective_density_of_conduction_states_at_300_K_per_cm3": 1.4e+21, "distance_to_the_next_conduction_band_of_its_spin_eV": 0.0, "hole_mass_mₑ": 2.2, "hole_masses_by_direction_mₑ": {"in the ab plane": 12, "along c": 0.81}, "hole_density_of_states_mass_mₑ": 6.5, "effective_density_of_valence_states_at_300_K_per_cm3": 4.2e+20, "distance_to_the_next_valence_band_of_its_spin_eV": 0.0}, "structure": {"cell": {"a": 8.694, "c": 16.225}, "sites": [["Ba", "8h", 0.1726, 0.6726, 0], ["Fe", "8f", 0, 0, 0.1396], ["As", "16l", 0.1363, 0.6363, 0.3353], ["O", "4a", 0, 0, 0.25], ["O", "8g", 0, 0.5, 0.1168], ["O", "32m", 0.0763, 0.2089, 0.103]], "relaxed_in": "r²SCAN+U (U = 2.5 eV on Fe)", "starting_structure": "a calculated one from the Open Quantum Materials Database"}, "ground_state": {"method": "r²SCAN+U", "program": "dft", "energy_above_hull_meV_per_atom": 0, "magnetic_order": "antiferromagnetic"}, "notes_on_the_results": {"notes": ["Electrons: 19.4 mₑ in the ab plane and 780 along c, with a harmonic mean of 28.7. Their density-of-states mass, with all bands and valleys, is 14.9 mₑ. Two bands of one spin meet at the edge, to within 5 meV.", "The magnetic cell is twice as large as the crystal's primitive cell. That folds the bands, so the next band can be the same one, brought from another wavevector."], "on_the_method": {"known_error": "We have no test on magnets or on bands as narrow as its electrons', whose masses depend strongly on the functional and the U, and whose real carriers often hop as small polarons."}}, "run_times": {"this_property": ["r²SCAN+U single point with band energies, 11 runs (76 atoms, 36 k-points, spin-polarised): from 44 s (bands at 1 k-point) to 10 min (bands at 160 k-points) on 16 vCPUs (AMD EPYC), summing to 67 min.", "BoltzTraP2, band interpolation and Boltzmann transport (76 atoms, 48 bands, 559 irreducible k-points): 19 s on 4 vCPUs (AMD EPYC).", "Together these used 18 vCPU-hours."]}}